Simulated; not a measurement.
{"material": "amorphous Hf₉₁Ti₉ oxide", "family": "amorphous high-κ oxides", "design": {"base": "Hf", "second": "Ti", "second_percent": 9, "third": null, "third_percent": 0, "fourth": null, "fourth_percent": 0, "nitrogen": 0}, "nominal_atomic_percent": {"Hf": 30.33, "O": 66.67, "Ti": 3.0}, "method": "One cell of this glass, which learned potentials quenched from the melt and DFT then relaxed. One cell's values scatter about the glass's. Springs kept the hot anions from pairing. So fast a quench leaves more disorder than a real glass has, and the composition may really crystallise or unmix. VASP then calculated the cells in r²SCAN+rVV10 at one k-point, without spin. A cell counts as relaxed if no force is over 0.15 eV/Å. A learned potential proposes how the ions follow a strain or a field, and directions in which it slides are pinned. That can leave one cell's modulus a fifth too high. The moduli are Voigt's averages, an upper bound. Neighbours are counted within 1.32 times the cation's usual distance to its three nearest anions, and their means are over the cations. The mean bond length averages each kind of bond's median. The formation energy is from the elements' crystals and molecules, whose runs had their own cutoff and k-meshes, with no correction. The electrons' responses are plain r²SCAN's. The spectrum is of independent electrons on a finer mesh, with the empty bands raised by HSE06's shift. Tauc's line is fitted where α is 30,000 to 200,000 per cm, and no gap is given where it ends well below the cells' lowest transitions. The index is at 633 nm, from ε∞ in a finite field, with that spectrum's dispersion.", "check_against_measurements": {"summary": "Against measurements on dense films and bulk glasses of oxides and oxynitrides, this method's mean error, and its root-mean-square error in a change, were: density 1% low and 5% (45 cases); Young's modulus 18% low and 21% (29 cases); index 1% high and 3% (34 cases); dielectric constant κ 3% low and 37% (76 cases); Tauc gap 13% low and 23% (31 cases, and 1 with no value). Over amorphous materials of all sorts, they were 1% high and 2% for 50 bond lengths, and 1% high and 13% for 53 coordination numbers. No formation energy or thermal conductivity was compared.", "properties": {"density": {"bar": "met", "least_change_taken_as_resolved": "12%"}, "Young's modulus": {"bar": "missed, with an error in a change of 21% (23% among films), against a bar of 11% and 64% for predicting no change", "least_change_taken_as_resolved": "26%"}, "refractive index": {"bar": "missed, with an error in a change of 4.1% among films, against a bar of 3.5% and 19% for predicting no change", "least_change_taken_as_resolved": "7%"}, "dielectric constant κ": {"bar": "missed, with an error in a change of 37% (45% among films), against a bar of 15% and 90% for predicting no change", "least_change_taken_as_resolved": "57%"}, "Tauc gap": {"bar": "missed, with an error in a change of 23%, against a bar of 9% and 39% for predicting no change", "least_change_taken_as_resolved": "26%"}, "mean bond length": {"bar": "missed, with an error in a change of 2.7% among films, against a bar of 2% and 22% for predicting no change", "least_change_taken_as_resolved": "4%"}, "mean coordination number": {"bar": "missed, with an error in a change of 13% (15% among films), against a bar of 10% and 69% for predicting no change", "least_change_taken_as_resolved": "17%"}}}, "atoms_in_the_cell": {"Hf": 30, "O": 66, "Ti": 3}, "density_g_per_cm3": 8.951, "youngs_modulus_gpa": 164.383, "mean_coordination": 6.303, "mean_bond_length_angstrom": 2.084, "formation_energy_ev_per_atom": -3.701, "static_dielectric_constant": 20.513, "refractive_index": 2.114, "tauc_gap_ev": 4.57, "bulk_modulus_gpa": 142.317, "shear_modulus_gpa": 62.862, "electronic_dielectric_constant": 4.333, "hse06_gap_between_levels_at_gamma_ev": 4.604, "failures": [], "structure_from_the_learned_potential": {"cubic_cell_side_angstrom": 10.713, "positions_angstrom": {"Hf": [[9.285, 7.996, 2.239], [7.193, 0.291, 2.966], [7.816, 1.462, 6.563], [5.103, 0.8, 8.916], [0.254, 8.272, 10.065], [7.128, 8.533, 10.442], [8.886, 6.058, 4.862], [3.724, 6.639, 7.429], [6.285, 6.22, 2.085], [2.018, 2.271, 2.93], [1.454, 7.968, 3.983], [4.814, 1.408, 5.484], [4.021, 10.553, 2.435], [8.681, 0.579, 10.378], [0.064, 5.237, 7.814], [3.805, 8.81, 9.927], [0.12, 3.405, 5.12], [3.18, 3.821, 0.224], [10.188, 10.615, 4.096], [2.074, 0.729, 10.611], [3.556, 4.842, 4.071], [8.981, 3.379, 2.382], [7.201, 7.01, 7.359], [9.436, 9.342, 7.149], [2.133, 9.781, 6.915], [4.597, 8.406, 4.765], [0.761, 5.49, 1.791], [6.306, 2.772, 0.614], [8.692, 5.331, 9.95], [0.043, 2.005, 8.242]], "O": [[5.762, 1.368, 2.035], [8.952, 10.64, 5.714], [8.141, 6.973, 0.789], [8.381, 2.203, 0.806], [0.068, 0.893, 10.097], [0.323, 3.682, 2.894], [9.588, 2.49, 6.497], [0.223, 7.314, 1.169], [10.416, 6.468, 9.428], [2.093, 6.119, 3.286], [9.987, 3.816, 9.068], [6.739, 1.219, 4.792], [6.837, 1.344, 9.811], [3.866, 5.019, 6.138], [5.094, 3.454, 4.694], [1.978, 5.365, 0.323], [9.67, 4.761, 1.012], [1.023, 0.645, 7.219], [3.651, 1.299, 3.81], [8.958, 4.08, 4.306], [0.373, 8.872, 8.108], [3.136, 8.873, 3.271], [7.019, 4.174, 9.89], [5.61, 9.74, 3.574], [7.404, 10.186, 0.956], [6.975, 6.674, 9.425], [7.025, 5.719, 5.59], [6.786, 3.148, 6.868], [6.02, 0.608, 7.16], [9.346, 9.238, 10.684], [5.616, 9.524, 9.346], [3.183, 0.02, 8.856], [7.985, 8.71, 8.376], [2.832, 7.647, 5.606], [3.813, 10.221, 5.8], [7.121, 4.215, 2.063], [3.999, 2.282, 7.155], [5.642, 7.782, 0.925], [1.877, 9.26, 10.602], [0.655, 1.493, 4.318], [5.068, 4.845, 0.68], [3.99, 4.354, 9.04], [10.335, 6.832, 3.569], [2.046, 5.605, 7.919], [8.966, 1.382, 3.156], [4.513, 2.234, 10.412], [2.102, 0.428, 1.971], [4.055, 10.44, 0.483], [0.284, 9.249, 2.875], [2.927, 8.377, 8.133], [8.954, 0.629, 8.27], [4.952, 6.493, 3.617], [4.314, 6.88, 9.468], [2.066, 2.585, 9.148], [5.66, 5.566, 7.687], [5.408, 7.807, 6.493], [0.638, 9.281, 5.447], [7.814, 6.841, 3.262], [1.776, 2.537, 0.888], [1.048, 3.456, 7.052], [2.142, 3.563, 4.669], [8.743, 7.754, 6.078], [8.687, 5.668, 7.801], [8.525, 9.504, 3.327], [10.623, 5.402, 5.794], [3.388, 3.769, 2.351]], "Ti": [[5.842, 4.423, 6.113], [2.838, 3.579, 7.763], [5.502, 5.399, 9.608]]}}, "structure_relaxed_by_dft": {"cubic_cell_side_angstrom": 10.673, "positions_angstrom": {"Hf": [[9.243, 8.045, 2.21], [7.197, 0.295, 3.02], [7.721, 1.452, 6.617], [5.055, 0.597, 9.074], [0.316, 8.212, 10.061], [7.166, 8.465, 10.367], [8.885, 6.125, 4.845], [3.751, 6.646, 7.394], [6.274, 6.2, 2.055], [2.005, 2.275, 2.89], [1.442, 7.995, 3.97], [4.754, 1.389, 5.452], [4.058, 10.541, 2.373], [8.665, 0.559, 10.404], [0.061, 5.24, 7.774], [3.893, 8.505, 10.123], [0.079, 3.406, 5.083], [3.133, 3.811, 0.156], [10.163, 10.6, 4.162], [2.085, 0.759, 10.505], [3.539, 4.838, 4.011], [8.931, 3.397, 2.387], [7.216, 7.056, 7.326], [9.57, 9.398, 7.155], [2.186, 9.727, 7.015], [4.569, 8.398, 4.741], [0.774, 5.473, 1.794], [6.241, 2.749, 0.637], [8.667, 5.295, 9.912], [10.665, 2.006, 8.212]], "O": [[5.757, 1.331, 2.04], [8.875, 10.627, 5.747], [8.07, 6.937, 0.797], [8.335, 2.167, 0.864], [0.072, 0.861, 10.072], [0.301, 3.67, 2.879], [9.483, 2.499, 6.469], [0.238, 7.297, 1.198], [10.373, 6.418, 9.435], [2.088, 6.152, 3.267], [9.93, 3.805, 9.04], [6.698, 1.19, 4.828], [6.784, 1.264, 9.877], [3.877, 5.083, 6.038], [5.105, 3.49, 4.581], [1.991, 5.404, 0.302], [9.628, 4.769, 1.021], [0.713, 0.422, 7.241], [3.643, 1.301, 3.754], [8.916, 4.143, 4.284], [0.509, 8.662, 8.082], [3.138, 8.873, 3.237], [7.033, 4.07, 9.83], [5.603, 9.709, 3.571], [7.398, 10.055, 1.015], [6.95, 6.609, 9.38], [7.026, 5.789, 5.552], [6.693, 3.164, 6.804], [5.875, 0.691, 7.251], [9.377, 9.186, 0.041], [5.582, 9.29, 9.284], [3.068, 0.174, 8.691], [8.08, 8.698, 8.415], [2.792, 7.712, 5.649], [3.785, 10.193, 5.774], [7.069, 4.224, 2.058], [3.738, 2.361, 6.841], [5.515, 7.737, 0.854], [1.978, 9.161, 10.568], [0.692, 1.504, 4.32], [5.066, 4.741, 0.616], [4.049, 4.181, 8.922], [10.303, 6.873, 3.545], [2.064, 5.58, 7.864], [8.938, 1.426, 3.226], [4.408, 2.14, 10.443], [2.179, 0.453, 1.874], [4.157, 10.366, 0.38], [0.292, 9.294, 2.858], [3.109, 8.384, 8.21], [8.864, 0.675, 8.308], [4.935, 6.496, 3.572], [4.269, 6.646, 9.447], [1.995, 2.606, 9.079], [5.664, 5.579, 7.598], [5.422, 7.825, 6.462], [0.592, 9.246, 5.453], [7.778, 6.877, 3.229], [1.703, 2.561, 0.849], [0.972, 3.433, 7.001], [2.108, 3.604, 4.613], [8.781, 7.791, 6.099], [8.668, 5.665, 7.756], [8.519, 9.492, 3.398], [10.606, 5.422, 5.761], [3.348, 3.769, 2.283]], "Ti": [[5.836, 4.46, 5.988], [2.776, 3.601, 7.661], [5.532, 5.235, 9.469]]}}, "run_times": ["melt and quench on the learned potential PET-MAD-S 1.6 (with VASP's single points, to correct its pressure), 6 runs (99 atoms): 3,977 to 16,218 s each on 4 vCPUs (AMD EPYC, Intel Xeon).", "r²SCAN+rVV10 relaxation in VASP, 6 runs (99 atoms): 552 to 1,686 s each on 16 vCPUs (AMD EPYC).", "r²SCAN response to a field in VASP, 4 runs (99 atoms): 1,567 to 1,959 s each on 16 vCPUs (AMD EPYC, Intel Xeon).", "r²SCAN+rVV10 force constants in VASP, 4 runs (99 atoms): 880 to 2,991 s each on 16 vCPUs (AMD EPYC).", "r²SCAN+rVV10 elastic constants in VASP, 6 runs (99 atoms): 1,324 to 3,676 s each on 16 vCPUs (AMD EPYC).", "HSE06 levels in VASP, 4 runs (99 atoms): 252 to 364 s each on 16 vCPUs (AMD EPYC).", "r²SCAN optical spectrum in VASP, 4 runs (99 atoms): 450 to 856 s each on 16 vCPUs (AMD EPYC, Intel Xeon)."]}